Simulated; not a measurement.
{"series": "Metals through graphene with a six-atom hole (one ring)", "what_changes": "the metal", "about": "These values are gathered from the members' own records, and the series may have further members that aren't given here. A pair of members is compared in the methods that have both. The methods disagree on it if two put it in opposite orders, each by more than any stated margin, and it's otherwise too close to tell if one is within that margin. Signs are counted likewise. A percentage is null where the mean size is within the margin. Agreement between methods doesn't show that they're right.", "quantities": [{"quantity": "the barrier for one neutral atom to pass through, from where it lands on the upper face (0 where it falls into the opening; a low one can hide a deep trap, as it leaves out the energy to get away), in eV", "methods_and_checks": ["Plane-wave PAW DFT in our DFT code, on a neutral, free-standing sheet. r²SCAN+rVV10 (in TaS₂ and NbS₂, rev-vdW-DF2) relaxed the minima and paths, which the learned potential PET-MAD-S 1.6 proposed, and the other functionals are single points at its structures. The barriers are unchecked, as we found no measured one for a metal's passage through a known opening. Against related measurements, mostly on supported sheets or bulk crystals, r²SCAN+rVV10 missed two of our marks. Taking a top under the free atom's energy plus 0.3 eV as passable, it gave 4 of 5 reported outcomes (3 of them inferred with DFT's help), but not the only one that was blocked, Au at bilayer silica. For K on graphene it gave a binding 46% (0.46 eV) stronger, and a height just over 7% lower, than those on graphite, against marks of 25% and 7%. It met our marks on 6 bond lengths in graphene's holes (1.2% off on average; 4 are EXAFS fits of N-doped carbon powders) and on adatoms' sites and magnetism (5 of 6 right, but not Co's site). The search can miss a lower path or minimum. A second one, with other random starts and twice the effort, moved 5 of 58 random cases' barriers by over 0.1 eV: one down by 0.4 eV (53%), and four up by 8 to 14%. Another learned potential led DFT to a barrier over 0.1 eV lower in 2 of 27 (by 4 to 5%), and to such a deeper minimum in 1 of 28 (by 7% of its binding). Cells about twice as large moved 10 barriers by 0.05 eV on average (1.5% of their mean, but 45% of the smallest), and their binding energies by up to 7%, though the cases that depend most on the k-mesh weren't among them. In 4 cases VASP, on the same structures, differed by up to 0.02 eV in the barrier (at most 8%) and up to 0.13 eV in the binding energy (29% of that one)."], "members": [{"member": "Li", "note": "From above the atom relaxes as far as it does from below, so no barrier was found on the way in. What holds it back is the depth of its minimum. In r²SCAN+rVV10 the opening holds the atom 2.2 eV more tightly than the perfect sheet does, so getting away costs more than passing.", "r²SCAN+rVV10": 0.0}, {"member": "Na", "note": "From above the atom relaxes as far as it does from below, so no barrier was found on the way in. What holds it back is the depth of its minimum. In r²SCAN+rVV10 the opening holds the atom 2.2 eV more tightly than the perfect sheet does, so getting away costs more than passing.", "r²SCAN+rVV10": 0.0}, {"member": "Mg", "note": "From above the atom relaxes as far as it does from below, so no barrier was found on the way in. What holds it back is the depth of its minimum. In r²SCAN+rVV10 the opening holds the atom 4.5 eV more tightly than the perfect sheet does, so getting away costs more than passing.", "r²SCAN+rVV10": 0.0}, {"member": "Al", "note": "From above the atom relaxes as far as it does from below, so no barrier was found on the way in. What holds it back is the depth of its minimum. In r²SCAN+rVV10 the opening holds the atom 5.4 eV more tightly than the perfect sheet does, so getting away costs more than passing.", "r²SCAN+rVV10": 0.0}, {"member": "K", "note": "In r²SCAN+rVV10 the opening holds the atom 1.6 eV more tightly than the perfect sheet does, so getting away costs more than passing.", "r²SCAN+rVV10": 0.09, "HSE06+rVV10": 0.07, "rev-vdW-DF2": 0.13, "RPBE": 0.19}, {"member": "Ca", "note": "From above the atom relaxes as far as it does from below, so no barrier was found on the way in. What holds it back is the depth of its minimum. In r²SCAN+rVV10 the opening holds the atom 5.5 eV more tightly than the perfect sheet does, so getting away costs more than passing.", "r²SCAN+rVV10": 0.0}, {"member": "Sc", "note": "From above the atom relaxes as far as it does from below, so no barrier was found on the way in. What holds it back is the depth of its minimum. In r²SCAN+rVV10 the opening holds the atom 7.3 eV more tightly than the perfect sheet does, so getting away costs more than passing.", "r²SCAN+rVV10": 0.0}, {"member": "Ti", "note": "From above the atom relaxes as far as it does from below, so no barrier was found on the way in. What holds it back is the depth of its minimum. In r²SCAN+rVV10 the opening holds the atom 6.5 eV more tightly than the perfect sheet does, so getting away costs more than passing.", "r²SCAN+rVV10": 0.0}, {"member": "V", "note": "From above the atom relaxes as far as it does from below, so no barrier was found on the way in. What holds it back is the depth of its minimum. In r²SCAN+rVV10 the opening holds the atom 6.1 eV more tightly than the perfect sheet does, so getting away costs more than passing.", "r²SCAN+rVV10": 0.0}, {"member": "Cr", "note": "From above the atom relaxes as far as it does from below, so no barrier was found on the way in. What holds it back is the depth of its minimum. In r²SCAN+rVV10 the opening holds the atom 5.6 eV more tightly than the perfect sheet does, so getting away costs more than passing.", "r²SCAN+rVV10": 0.0}, {"member": "Mn", "note": "From above the atom relaxes as far as it does from below, so no barrier was found on the way in. What holds it back is the depth of its minimum. In r²SCAN+rVV10 the opening holds the atom 5.8 eV more tightly than the perfect sheet does, so getting away costs more than passing.", "r²SCAN+rVV10": 0.0}, {"member": "Fe", "note": "From above the atom relaxes as far as it does from below, so no barrier was found on the way in. What holds it back is the depth of its minimum. In r²SCAN+rVV10 the opening holds the atom 5.5 eV more tightly than the perfect sheet does, so getting away costs more than passing.", "r²SCAN+rVV10": 0.0}, {"member": "Co", "note": "From above the atom relaxes as far as it does from below, so no barrier was found on the way in. What holds it back is the depth of its minimum. In r²SCAN+rVV10 the opening holds the atom 5.2 eV more tightly than the perfect sheet does, so getting away costs more than passing.", "r²SCAN+rVV10": 0.0}, {"member": "Ni", "note": "From above the atom relaxes as far as it does from below, so no barrier was found on the way in. What holds it back is the depth of its minimum. In r²SCAN+rVV10 the opening holds the atom 4.9 eV more tightly than the perfect sheet does, so getting away costs more than passing.", "r²SCAN+rVV10": 0.0}, {"member": "Cu", "note": "From above the atom relaxes as far as it does from below, so no barrier was found on the way in. What holds it back is the depth of its minimum. In r²SCAN+rVV10 the opening holds the atom 4.5 eV more tightly than the perfect sheet does, so getting away costs more than passing.", "r²SCAN+rVV10": 0.0}, {"member": "Zn", "note": "From above the atom relaxes as far as it does from below, so no barrier was found on the way in. What holds it back is the depth of its minimum. In r²SCAN+rVV10 the opening holds the atom 3.5 eV more tightly than the perfect sheet does, so getting away costs more than passing.", "r²SCAN+rVV10": 0.0}, {"member": "Ga", "note": "From above the atom relaxes as far as it does from below, so no barrier was found on the way in. What holds it back is the depth of its minimum. In r²SCAN+rVV10 the opening holds the atom 4.3 eV more tightly than the perfect sheet does, so getting away costs more than passing.", "r²SCAN+rVV10": 0.0}, {"member": "Sr", "note": "From above the atom relaxes as far as it does from below, so no barrier was found on the way in. What holds it back is the depth of its minimum. In r²SCAN+rVV10 the opening holds the atom 5.2 eV more tightly than the perfect sheet does, so getting away costs more than passing.", "r²SCAN+rVV10": 0.0}, {"member": "Y", "note": "From above the atom relaxes as far as it does from below, so no barrier was found on the way in. What holds it back is the depth of its minimum. In r²SCAN+rVV10 the opening holds the atom 8.3 eV more tightly than the perfect sheet does, so getting away costs more than passing.", "r²SCAN+rVV10": 0.0}, {"member": "Zr", "note": "From above the atom relaxes as far as it does from below, so no barrier was found on the way in. What holds it back is the depth of its minimum. In r²SCAN+rVV10 the opening holds the atom 8.1 eV more tightly than the perfect sheet does, so getting away costs more than passing.", "r²SCAN+rVV10": 0.0}, {"member": "Nb", "note": "From above the atom relaxes as far as it does from below, so no barrier was found on the way in. What holds it back is the depth of its minimum. In r²SCAN+rVV10 the opening holds the atom 7.8 eV more tightly than the perfect sheet does, so getting away costs more than passing.", "r²SCAN+rVV10": 0.0}, {"member": "Mo", "note": "From above the atom relaxes as far as it does from below, so no barrier was found on the way in. What holds it back is the depth of its minimum. In r²SCAN+rVV10 the opening holds the atom 7.0 eV more tightly than the perfect sheet does, so getting away costs more than passing.", "r²SCAN+rVV10": 0.0}, {"member": "Ru", "note": "From above the atom relaxes as far as it does from below, so no barrier was found on the way in. What holds it back is the depth of its minimum. In r²SCAN+rVV10 the opening holds the atom 6.0 eV more tightly than the perfect sheet does, so getting away costs more than passing.", "r²SCAN+rVV10": 0.0}, {"member": "Rh", "note": "From above the atom relaxes as far as it does from below, so no barrier was found on the way in. What holds it back is the depth of its minimum. In r²SCAN+rVV10 the opening holds the atom 5.7 eV more tightly than the perfect sheet does, so getting away costs more than passing.", "r²SCAN+rVV10": 0.0}, {"member": "Pd", "note": "From above the atom relaxes as far as it does from below, so no barrier was found on the way in. What holds it back is the depth of its minimum. In r²SCAN+rVV10 the opening holds the atom 4.9 eV more tightly than the perfect sheet does, so getting away costs more than passing.", "r²SCAN+rVV10": 0.0}, {"member": "Ag", "note": "From above the atom relaxes as far as it does from below, so no barrier was found on the way in. What holds it back is the depth of its minimum. In r²SCAN+rVV10 the opening holds the atom 4.2 eV more tightly than the perfect sheet does, so getting away costs more than passing.", "r²SCAN+rVV10": 0.0}, {"member": "Cd", "note": "From above the atom relaxes as far as it does from below, so no barrier was found on the way in. What holds it back is the depth of its minimum. In r²SCAN+rVV10 the opening holds the atom 3.1 eV more tightly than the perfect sheet does, so getting away costs more than passing.", "r²SCAN+rVV10": 0.0}, {"member": "In", "note": "From above the atom relaxes as far as it does from below, so no barrier was found on the way in. What holds it back is the depth of its minimum. In r²SCAN+rVV10 the opening holds the atom 4.2 eV more tightly than the perfect sheet does, so getting away costs more than passing.", "r²SCAN+rVV10": 0.0}, {"member": "Sn", "note": "From above the atom relaxes as far as it does from below, so no barrier was found on the way in. What holds it back is the depth of its minimum. In r²SCAN+rVV10 the opening holds the atom 5.5 eV more tightly than the perfect sheet does, so getting away costs more than passing.", "r²SCAN+rVV10": 0.0}, {"member": "Sb", "note": "A negative barrier means that those single points put the top's structure under the landing's, so that they show no barrier at that structure. In r²SCAN+rVV10 the opening holds the atom 5.5 eV more tightly than the perfect sheet does, so getting away costs more than passing. At the top an electronic state lies 0.06 eV under the one that the band followed. Its energy is given, though the structure isn't that state's own saddle.", "r²SCAN+rVV10": 0.01, "HSE06+rVV10": -0.01, "rev-vdW-DF2": 0.16, "RPBE": 0.14}, {"member": "Cs", "note": "In r²SCAN+rVV10 the opening holds the atom 1.4 eV more tightly than the perfect sheet does, so getting away costs more than passing.", "r²SCAN+rVV10": 0.44, "HSE06+rVV10": 0.44, "rev-vdW-DF2": 0.45, "RPBE": 0.68}, {"member": "Hf", "note": "From above the atom relaxes as far as it does from below, so no barrier was found on the way in. What holds it back is the depth of its minimum. In r²SCAN+rVV10 the opening holds the atom 8.6 eV more tightly than the perfect sheet does, so getting away costs more than passing.", "r²SCAN+rVV10": 0.0}, {"member": "W", "note": "From above the atom relaxes as far as it does from below, so no barrier was found on the way in. What holds it back is the depth of its minimum. In r²SCAN+rVV10 the opening holds the atom 8.2 eV more tightly than the perfect sheet does, so getting away costs more than passing.", "r²SCAN+rVV10": 0.0}, {"member": "Re", "note": "From above the atom relaxes as far as it does from below, so no barrier was found on the way in. What holds it back is the depth of its minimum. In r²SCAN+rVV10 the opening holds the atom 8.1 eV more tightly than the perfect sheet does, so getting away costs more than passing.", "r²SCAN+rVV10": 0.0}, {"member": "Ir", "note": "From above the atom relaxes as far as it does from below, so no barrier was found on the way in. What holds it back is the depth of its minimum. In r²SCAN+rVV10 the opening holds the atom 7.1 eV more tightly than the perfect sheet does, so getting away costs more than passing.", "r²SCAN+rVV10": 0.0}, {"member": "Pt", "note": "From above the atom relaxes as far as it does from below, so no barrier was found on the way in. What holds it back is the depth of its minimum. In r²SCAN+rVV10 the opening holds the atom 6.6 eV more tightly than the perfect sheet does, so getting away costs more than passing.", "r²SCAN+rVV10": 0.0}, {"member": "Au", "note": "From above the atom relaxes as far as it does from below, so no barrier was found on the way in. What holds it back is the depth of its minimum. In r²SCAN+rVV10 the opening holds the atom 5.3 eV more tightly than the perfect sheet does, so getting away costs more than passing.", "r²SCAN+rVV10": 0.0}, {"member": "Pb", "note": "A negative barrier means that those single points put the top's structure under the landing's, so that they show no barrier at that structure. In r²SCAN+rVV10 the cell's moment is 4 μB at the upper landing and 0 at the top, so the barrier assumes that the spin changes freely on the way. In r²SCAN+rVV10 the opening holds the atom 4.9 eV more tightly than the perfect sheet does, so getting away costs more than passing.", "r²SCAN+rVV10": 0.01, "HSE06+rVV10": -0.01, "rev-vdW-DF2": -0.01, "RPBE": 0.01}, {"member": "Bi", "note": "In r²SCAN+rVV10 the cell's moment is 1 μB at the upper landing and 3 at the top, so the barrier assumes that the spin changes freely on the way. In r²SCAN+rVV10 the opening holds the atom 5.2 eV more tightly than the perfect sheet does, so getting away costs more than passing. The top is a crossing of two electronic states, and not a smooth saddle. Other functionals would put that crossing elsewhere, so their single points there are probably too low.", "r²SCAN+rVV10": 0.18, "HSE06+rVV10": 0.19, "rev-vdW-DF2": 0.49, "RPBE": 0.52}], "agreement": {"margin": 0.1, "all methods": {"on_each_member's_sign": {"agree": 2, "disagree": 0, "too_close_to_tell": 3}, "on_each_pair's_order": {"agree": 5, "disagree": 0, "too_close_to_tell": 5}}, "HSE06+rVV10 against r²SCAN+rVV10": {"on_each_member's_sign": {"agree": 2, "disagree": 0, "too_close_to_tell": 3}, "on_each_pair's_order": {"agree": 6, "disagree": 0, "too_close_to_tell": 4}, "mean_difference": -0.01, "mean_absolute_difference_as_percent_of_the_mean_size": 9.6, "mean_absolute_difference_in_changes_between_members_as_percent_of_their_mean_size": 7.8}, "rev-vdW-DF2 against r²SCAN+rVV10": {"on_each_member's_sign": {"agree": 2, "disagree": 0, "too_close_to_tell": 3}, "on_each_pair's_order": {"agree": 5, "disagree": 0, "too_close_to_tell": 5}, "mean_difference": 0.098, "mean_absolute_difference_as_percent_of_the_mean_size": 72.6, "mean_absolute_difference_in_changes_between_members_as_percent_of_their_mean_size": 77.7}, "RPBE against r²SCAN+rVV10": {"on_each_member's_sign": {"agree": 2, "disagree": 0, "too_close_to_tell": 3}, "on_each_pair's_order": {"agree": 6, "disagree": 0, "too_close_to_tell": 4}, "mean_difference": 0.162, "mean_absolute_difference_as_percent_of_the_mean_size": 111.0, "mean_absolute_difference_in_changes_between_members_as_percent_of_their_mean_size": 79.6}}}, {"quantity": "the atom's binding energy in the deepest minimum that was found at the opening with the sheet's atoms in their places, from the free atom (positive where it binds), in eV", "methods_and_checks": ["Plane-wave PAW DFT in our DFT code, on a neutral, free-standing sheet. r²SCAN+rVV10 (in TaS₂ and NbS₂, rev-vdW-DF2) relaxed the minima and paths, which the learned potential PET-MAD-S 1.6 proposed, and the other functionals are single points at its structures. The barriers are unchecked, as we found no measured one for a metal's passage through a known opening. Against related measurements, mostly on supported sheets or bulk crystals, r²SCAN+rVV10 missed two of our marks. Taking a top under the free atom's energy plus 0.3 eV as passable, it gave 4 of 5 reported outcomes (3 of them inferred with DFT's help), but not the only one that was blocked, Au at bilayer silica. For K on graphene it gave a binding 46% (0.46 eV) stronger, and a height just over 7% lower, than those on graphite, against marks of 25% and 7%. It met our marks on 6 bond lengths in graphene's holes (1.2% off on average; 4 are EXAFS fits of N-doped carbon powders) and on adatoms' sites and magnetism (5 of 6 right, but not Co's site). The search can miss a lower path or minimum. A second one, with other random starts and twice the effort, moved 5 of 58 random cases' barriers by over 0.1 eV: one down by 0.4 eV (53%), and four up by 8 to 14%. Another learned potential led DFT to a barrier over 0.1 eV lower in 2 of 27 (by 4 to 5%), and to such a deeper minimum in 1 of 28 (by 7% of its binding). Cells about twice as large moved 10 barriers by 0.05 eV on average (1.5% of their mean, but 45% of the smallest), and their binding energies by up to 7%, though the cases that depend most on the k-mesh weren't among them. In 4 cases VASP, on the same structures, differed by up to 0.02 eV in the barrier (at most 8%) and up to 0.13 eV in the binding energy (29% of that one)."], "members": [{"member": "Li", "r²SCAN+rVV10": 3.56, "HSE06+rVV10": 3.61, "rev-vdW-DF2": 3.92, "RPBE": 3.57}, {"member": "Na", "r²SCAN+rVV10": 3.13, "HSE06+rVV10": 3.13, "rev-vdW-DF2": 3.45, "RPBE": 3.09}, {"member": "Mg", "r²SCAN+rVV10": 4.59, "HSE06+rVV10": 4.62, "rev-vdW-DF2": 4.76, "RPBE": 4.3}, {"member": "Al", "r²SCAN+rVV10": 6.48, "HSE06+rVV10": 6.68, "rev-vdW-DF2": 6.82, "RPBE": 6.26}, {"member": "K", "r²SCAN+rVV10": 3.1, "HSE06+rVV10": 3.1, "rev-vdW-DF2": 3.34, "RPBE": 2.86}, {"member": "Ca", "r²SCAN+rVV10": 6.64, "HSE06+rVV10": 6.49, "rev-vdW-DF2": 7.08, "RPBE": 6.49}, {"member": "Sc", "r²SCAN+rVV10": 8.85, "HSE06+rVV10": 8.88, "rev-vdW-DF2": 9.55, "RPBE": 8.93}, {"member": "Ti", "r²SCAN+rVV10": 8.03, "HSE06+rVV10": 8.17, "rev-vdW-DF2": 9.16, "RPBE": 8.56}, {"member": "V", "r²SCAN+rVV10": 7.14, "HSE06+rVV10": 7.08, "rev-vdW-DF2": 8.19, "RPBE": 7.58}, {"member": "Cr", "r²SCAN+rVV10": 6.0, "HSE06+rVV10": 5.96, "rev-vdW-DF2": 6.81, "RPBE": 6.23}, {"member": "Mn", "r²SCAN+rVV10": 6.2, "HSE06+rVV10": 5.94, "rev-vdW-DF2": 6.74, "RPBE": 6.25}, {"member": "Fe", "r²SCAN+rVV10": 6.18, "HSE06+rVV10": 5.85, "rev-vdW-DF2": 6.71, "RPBE": 6.14}, {"member": "Co", "r²SCAN+rVV10": 6.01, "HSE06+rVV10": 5.54, "rev-vdW-DF2": 6.72, "RPBE": 6.08}, {"member": "Ni", "r²SCAN+rVV10": 6.06, "HSE06+rVV10": 5.53, "rev-vdW-DF2": 6.88, "RPBE": 6.22}, {"member": "Cu", "r²SCAN+rVV10": 5.12, "HSE06+rVV10": 4.64, "rev-vdW-DF2": 5.42, "RPBE": 4.9}, {"member": "Zn", "r²SCAN+rVV10": 3.62, "HSE06+rVV10": 3.75, "rev-vdW-DF2": 3.59, "RPBE": 3.09}, {"member": "Ga", "r²SCAN+rVV10": 5.31, "HSE06+rVV10": 5.54, "rev-vdW-DF2": 5.62, "RPBE": 5.03}, {"member": "Sr", "r²SCAN+rVV10": 6.49, "HSE06+rVV10": 6.44, "rev-vdW-DF2": 6.78, "RPBE": 6.12}, {"member": "Y", "r²SCAN+rVV10": 10.0, "HSE06+rVV10": 9.98, "rev-vdW-DF2": 10.98, "RPBE": 10.28}, {"member": "Zr", "r²SCAN+rVV10": 9.99, "HSE06+rVV10": 10.45, "rev-vdW-DF2": 11.14, "RPBE": 10.35}, {"member": "Nb", "r²SCAN+rVV10": 9.0, "HSE06+rVV10": 9.12, "rev-vdW-DF2": 10.29, "RPBE": 9.38}, {"member": "Mo", "r²SCAN+rVV10": 7.34, "HSE06+rVV10": 7.47, "rev-vdW-DF2": 8.7, "RPBE": 7.82}, {"member": "Ru", "r²SCAN+rVV10": 7.4, "HSE06+rVV10": 7.19, "rev-vdW-DF2": 8.33, "RPBE": 7.46}, {"member": "Rh", "r²SCAN+rVV10": 7.12, "HSE06+rVV10": 6.98, "rev-vdW-DF2": 7.91, "RPBE": 7.08}, {"member": "Pd", "r²SCAN+rVV10": 6.41, "HSE06+rVV10": 5.97, "rev-vdW-DF2": 6.76, "RPBE": 5.96}, {"member": "Ag", "r²SCAN+rVV10": 4.47, "HSE06+rVV10": 4.26, "rev-vdW-DF2": 4.9, "RPBE": 4.16}, {"member": "Cd", "r²SCAN+rVV10": 3.24, "HSE06+rVV10": 3.31, "rev-vdW-DF2": 3.45, "RPBE": 2.85}, {"member": "In", "r²SCAN+rVV10": 5.09, "HSE06+rVV10": 5.35, "rev-vdW-DF2": 5.44, "RPBE": 4.73}, {"member": "Sn", "r²SCAN+rVV10": 5.97, "HSE06+rVV10": 6.25, "rev-vdW-DF2": 6.38, "RPBE": 5.55}, {"member": "Sb", "note": "At the top an electronic state lies 0.06 eV under the one that the band followed. Its energy is given, though the structure isn't that state's own saddle.", "r²SCAN+rVV10": 5.67, "HSE06+rVV10": 5.96, "rev-vdW-DF2": 6.22, "RPBE": 5.34}, {"member": "Cs", "r²SCAN+rVV10": 3.09, "HSE06+rVV10": 3.12, "rev-vdW-DF2": 3.28, "RPBE": 2.73}, {"member": "Hf", "r²SCAN+rVV10": 10.25, "HSE06+rVV10": 10.58, "rev-vdW-DF2": 11.04, "RPBE": 10.4}, {"member": "W", "r²SCAN+rVV10": 8.79, "HSE06+rVV10": 8.92, "rev-vdW-DF2": 10.04, "RPBE": 9.15}, {"member": "Re", "r²SCAN+rVV10": 8.29, "HSE06+rVV10": 8.24, "rev-vdW-DF2": 9.14, "RPBE": 8.41}, {"member": "Ir", "r²SCAN+rVV10": 8.29, "HSE06+rVV10": 8.22, "rev-vdW-DF2": 9.18, "RPBE": 8.19}, {"member": "Pt", "r²SCAN+rVV10": 8.36, "HSE06+rVV10": 8.16, "rev-vdW-DF2": 8.9, "RPBE": 8.01}, {"member": "Au", "r²SCAN+rVV10": 5.77, "HSE06+rVV10": 5.64, "rev-vdW-DF2": 6.13, "RPBE": 5.31}, {"member": "Pb", "r²SCAN+rVV10": 5.38, "HSE06+rVV10": 5.66, "rev-vdW-DF2": 5.82, "RPBE": 5.0}, {"member": "Bi", "note": "The top is a crossing of two electronic states, and not a smooth saddle. Other functionals would put that crossing elsewhere, so their single points there are probably too low.", "r²SCAN+rVV10": 5.35, "HSE06+rVV10": 5.7, "rev-vdW-DF2": 6.19, "RPBE": 5.29}], "agreement": {"margin": 0.1, "all methods": {"on_each_member's_sign": {"agree": 39, "disagree": 0}, "on_each_pair's_order": {"agree": 660, "disagree": 33, "too_close_to_tell": 48}}, "HSE06+rVV10 against r²SCAN+rVV10": {"on_each_member's_sign": {"agree": 39, "disagree": 0}, "on_each_pair's_order": {"agree": 685, "disagree": 13, "too_close_to_tell": 43}, "mean_difference": -0.00769, "mean_absolute_difference_as_percent_of_the_mean_size": 3.0, "mean_absolute_difference_in_changes_between_members_as_percent_of_their_mean_size": 12.2}, "rev-vdW-DF2 against r²SCAN+rVV10": {"on_each_member's_sign": {"agree": 39, "disagree": 0}, "on_each_pair's_order": {"agree": 686, "disagree": 5, "too_close_to_tell": 50}, "mean_difference": 0.615, "mean_absolute_difference_as_percent_of_the_mean_size": 9.7, "mean_absolute_difference_in_changes_between_members_as_percent_of_their_mean_size": 17.7}, "RPBE against r²SCAN+rVV10": {"on_each_member's_sign": {"agree": 39, "disagree": 0}, "on_each_pair's_order": {"agree": 686, "disagree": 12, "too_close_to_tell": 43}, "mean_difference": -0.0674, "mean_absolute_difference_as_percent_of_the_mean_size": 4.1, "mean_absolute_difference_in_changes_between_members_as_percent_of_their_mean_size": 15.1}}}]}